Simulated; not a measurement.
{"formula": "KIBr", "space_group": "I4/mmm", "property": "refractive index and optical absorption", "method": {"name": "r²SCAN+rVV10 by independent particles, moved to HSE06's gap, without excitons, local fields, phonons or spin–orbit coupling", "program": "dft", "known_error": "In our tests on 54 crystals with direct gaps over 1.2 eV, it missed the refractive index measured below the gap by 3% on average, while Abbe numbers were about a quarter too high, and absorption near the edge was often only half the measured."}, "notes": ["Local fields, which are strong in a molecule or a molecular ion, would lower the index most along its bonds, and can halve the birefringence. If p, d or f levels of I form a band edge, spin–orbit coupling mixes them, which can brighten a weak or forbidden transition, though not one that parity forbids, and can shrink the spread between polarisations.", "The onsets share the error of HSE06's gap. In our tests on 150 semiconductors to which it gave 1 to 4 eV, HSE06 missed the measured gap by 0.3 eV on average, and was up to about 1 eV too narrow in ionic ones.", "Coordinates of k are in the reciprocal axes of the conventional cell.", "The remaining notes are on the crystal's structure and ground state.", "The gap of a halide in r²SCAN+rVV10 is typically 25 to 35% too narrow, by our tests.", "With spin–orbit coupling a gap in r²SCAN+rVV10 is usually too narrow, so it needn't be nearer the real one than the gap without."], "caution": "Some of these results are doubtful; see the notes after them.", "values": {"refractive_index_at_long_wavelengths": 2.06, "electronic_permittivity": 4.24, "refractive_index_at_589_nm": 2.29, "refractive_index_at_589_nm_by_polarisation": {"across c": 1.69, "along c": 3.15}, "birefringence_at_long_wavelengths": 1.011, "birefringence_at_589_nm": 1.456, "abbe_number": null, "onset_of_direct_absorption_at_1_per_μm_eV": 3.03, "onset_above_band_gap_eV": 0.42, "onset_of_direct_absorption_at_10_per_μm_eV": 3.08, "direct_absorption_at_589_nm_per_μm": 0, "efficiency_of_an_ideal_solar_cell_0.5_μm_thick_by_direct_absorption_percent": 4.0}, "structure": {"cell": {"a": 4.49, "c": 23.302}, "sites": [["K", "4e", 0, 0, 0.1623], ["I", "4e", 0, 0, 0.4399], ["Br", "4e", 0, 0, 0.3059]], "relaxed_in": "r²SCAN+rVV10", "starting_structure": "a calculated one, made by putting other elements into a structure from the Materials Project or the Crystallography Open Database and relaxing it with the learned potential PET-OMat"}, "ground_state": {"method": "r²SCAN+rVV10", "program": "dft", "energy_above_hull_meV_per_atom": 33, "magnetic_order": "none"}, "notes_on_the_results": {"notes": ["Every transition is moved up by 0.67 eV, which makes the least direct gap 2.69 eV, as in HSE06. The band gap in HSE06 is 2.61 eV, and without phonons nothing is absorbed between the two.", "The transition across r²SCAN+rVV10's least direct gap, at the zone-boundary point k = (0, 0, 1), is forbidden or nearly so: its Kane energy 2|p|²/m is under 0.01 eV. The first transition at that point whose mean Kane energy is 1 eV or more lies 0.37 eV higher.", "Direct absorption that is under 1 per μm, but can still matter in a thick piece, begins at the least direct gap of 2.69 eV.", "Some polarisation reaches 1 per μm at 3.02 eV, and at 3.53 eV all of them do, a spread of 0.51 eV. By axis, it is first reached at 3.53 eV across c and 3.02 eV along c.", "Up to 10 eV, the mean ε₂, smoothed by 0.1 eV, has peaks of 16 at 3.6 eV, 1.7 at 7.0 eV and 5.3 at 7.8 eV.", "The mean index rises by 0.2633 from 656 to 486 nm, for an Abbe number of 4.9, which doesn't count, since the crystal absorbs at or near those wavelengths.", "Sunlight (AM1.5G) offers 4.9 mA/cm² above the band gap of 2.61 eV, of which a film 500 nm thick on a mirror, with no reflection at its front, absorbs 1.9 by direct transitions. With only the radiative loss of a perfect absorber with that gap, a film's efficiency would be 4.0%.", "Spin–orbit coupling, which is left out, narrows the least direct gap by 0.31 eV, and may move the onsets by as much. A solar cell's efficiency could be far from this one.", "The remaining notes are on the crystal's structure and ground state.", "Another structure of this formula, one from Alexandria in space group C2/m, lies 9 meV per atom below the crystal."]}, "run_times": {"this_property": ["HSE06 single point with band energies (6 atoms, 49 k-points, bands at 5 k-points): 16 s on 16 vCPUs (AMD EPYC).", "r²SCAN+rVV10 single point with independent-particle optics (6 atoms, 100 k-points, 50-point k-mesh for the optics, 73 bands, k·p interpolation between the k-points): 49 s on 4 vCPUs (Intel Xeon).", "r²SCAN+rVV10 single point with independent-particle optics (6 atoms, 100 k-points, 1 k-point for the optics, 14 empty bands): 47 s on 4 vCPUs (Intel Xeon).", "Together these used 11 vCPU-minutes."]}}